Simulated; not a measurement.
{"formula": "CaLuCuSe2S", "space_group": "Cmcm", "property": "spin–orbit splittings at the band edges", "method": {"name": "r²SCAN with spin–orbit coupling", "program": "dft", "known_error": "In our tests on 11 semiconductors with no atom heavier than tellurium, r²SCAN's split-off energies were typically 5% under the measured ones (in Carrier and Wei, arXiv:cond-mat/0403409), while its gaps are usually too narrow, and its spin splittings have had only one test against measurement (Sakano et al., arXiv:1205.3005)."}, "notes": ["The bands, and so the gap, were made self-consistent with spin–orbit coupling, with no atom moved.", "The crystal has an inversion, which with time reversal keeps every level twofold, so no band's spins are split.", "Coordinates of k are in the reciprocal axes of the conventional cell.", "The remaining notes are on the crystal's structure and ground state.", "r²SCAN puts Cu's and Ag's filled d levels too high, so such a compound's gap is typically 0.6 to 1.1 eV too narrow, and can close."], "structure": {"cell": {"a": 3.917, "b": 12.984, "c": 10.095}, "sites": [["Ca", "4c", 0, 0.2581, 0.25], ["Lu", "4a", 0, 0, 0], ["Cu", "4c", 0, 0.5212, 0.25], ["Se", "8f", 0, 0.3564, 0.567], ["S", "4c", 0, 0.9208, 0.25]], "relaxed_in": "r²SCAN", "starting_structure": "a calculated one from the Open Quantum Materials Database"}, "values": {"r²SCAN_gap_without_the_coupling_eV": 1.38, "r²SCAN_gap_with_the_coupling_eV": 1.34, "valence_top_at": "Γ", "conduction_bottom_at": "zone-boundary point k = (0, 1, 0)", "valence_split_off_energy_eV": 0.11, "valence_spin_splitting_meV": 0, "valence_spin_splitting_coefficient_α_eV_Å": 0, "conduction_spin_splitting_meV": 0, "conduction_spin_splitting_coefficient_α_eV_Å": 0}, "ground_state": {"method": "r²SCAN", "program": "dft", "energy_above_hull_meV_per_atom": 1, "magnetic_order": "none"}, "notes_on_the_results": {"notes": ["Without the coupling, the valence edge at Γ has three levels within 165 meV. With it, the second pair of levels there lies 46 meV lower than the first, and the third 216 meV lower. That fits one threefold level which the crystal field has split, with a split-off energy of 113 meV, though the levels' orbitals weren't examined.", "Without the coupling, the conduction edge isn't a threefold level that lies clear of the other bands, so it gets no split-off energy."]}, "run_times": {"this_property": ["r²SCAN+SOC single point with band energies (12 atoms, 48 k-points, with a search for the band edges over many further k-points): 19 s on 16 vCPUs (AMD EPYC)."]}}